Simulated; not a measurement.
{"formula": "Ge2SiS4", "space_group": "P2_1/c", "property": "point defect", "of": {"defect": "Al on Si's site"}, "method": {"name": "HSE06 supercell at one k-point, with the atoms held where r²SCAN+rVV10 left them after a search in PBEsol, and corrected for its size", "program": "VASP 6.6.1, with our DFT code for the band gap and the permittivities, and pydefect 0.10.1 for the correction", "known_error": "Only two deep acceptors' levels were checked, which were 0.06 and 0.13 eV deeper than measured; it binds localised holes less deeply than our study in r²SCAN, by up to 2 eV in the widest gaps."}, "notes": ["Charges from +1 to −1 were calculated, in a supercell of 56 atoms whose images lie 10.9 Å apart. There, at one mean-value k-point, away from Γ, VASP relaxed nine defect structures with PBEsol, and then, with r²SCAN+rVV10, the best at each charge that the defect held. A relaxation stops, often at its first step in the second functional, once it is predicted to gain under 4 meV more in the first or 8 meV in the second, and that gain is counted. One that runs out of steps may have up to 50 meV left. The size correction (after Kumagai and Oba) uses a static permittivity of 11.1 to 12.5 by axis.", "This Al has no valence electron left to give once the defect's charge is −1, so at +1 the further holes are on the host's atoms. Only the nearest neighbours are listed, so longer bonds may be left out.", "The remaining notes are on the crystal's structure and ground state.", "The gap in r²SCAN+rVV10 is typically 20 to 30% too narrow, by our tests."], "caution": "Some of these results are doubtful; see the notes after them.", "structure": {"cell": {"a": 8.015, "b": 8.38, "c": 10.923, "beta": 117.37}, "sites": [["Ge", "4e", 0.0347, 0.1679, 0.2803], ["Ge", "4e", 0.4754, 0.747, 0.9026], ["Si", "4e", 0.1997, 0.7179, 0.5298], ["S", "4e", 0.0659, 0.1902, 0.6043], ["S", "4e", 0.1939, 0.6237, 0.7101], ["S", "4e", 0.2487, 0.5411, 0.4064], ["S", "4e", 0.4319, 0.6296, 0.0857]], "relaxed_in": "r²SCAN+rVV10", "starting_structure": "a guess, made by putting other elements into another crystal's structure, and relaxing or resizing it with learned potentials"}, "values": {"host_band_gap_eV": 3.04, "stable_charges": [1, -1], "further_charges_may_be_stable": true, "transition_levels": [{"charges": "+1/-1", "above_valence_band_eV": 0.52, "below_conduction_band_eV": 2.52}]}, "ground_state": {"method": "r²SCAN+rVV10", "program": "our DFT code", "energy_above_hull_meV_per_atom": 56, "magnetic_order": "none"}, "notes_on_the_results": {"notes": ["VASP then ran HSE06 on three of the defect's structures and on the perfect cell, with the atoms held. Those are the states that were stable in r²SCAN or might become so, and the hybrid hasn't tested any other charge. The valence-band top is the perfect cell's highest level, moved by r²SCAN's step from its k-point to the true top, and the gap of 3.0 eV is HSE06's by our DFT code.", "As the Fermi level rises through the gap, the defect's charge goes from +1 to −1. (+1/−1) lies 0.52 eV above the valence-band top and 2.52 eV below the conduction-band bottom. It takes more than one electron at once, but there the charge 0 lies 0.06 eV higher, so near that a negative U isn't shown.", "Counting from the valence-band top, the study from r²SCAN+rVV10's energies, in the same gap, has (+1/0) unsettled at 0.12 eV; (0/−1) at 0.68 eV. That study's energy at a charge of 0 isn't plain r²SCAN's, whose self-interaction tends to spread a carrier. The trapped hole's energy is taken from its orbital, as calculated in the same structure without that carrier.", "At a charge of −1, it has 4 S at 2.20 to 2.26 Å, where Si had 4 S at 2.10 to 2.16 Å, and one Ge atom has moved 0.7 Å towards the defect's site. At a charge of +1, it has 4 S at 2.16 to 2.30 Å, where Si had 4 S at 2.10 to 2.16 Å, and lies 0.7 Å off the site, and one S atom has moved 0.9 Å off its site, and two S have formed a bond of 2.14 Å.", "With self-interaction taken out, the study in r²SCAN traps a hole 0.68 eV from the valence-band top, at a charge of 0. Methods can differ by half an eV or more on such a carrier, even on one structure.", "HSE06 often makes so wide a gap too narrow, by a few tenths of an eV or, in the widest, by over 2 eV, so levels may lie further from one edge or both than is given, and one just inside the true gap may be missed."]}, "run_times": {"this_property": ["Our DFT code, r²SCAN single point (28 atoms, 16 k-points): 12 s on 4 vCPUs (AMD EPYC).", "Our DFT code, r²SCAN single point (28 atoms, 60 k-points): 12 s on 16 vCPUs (AMD EPYC).", "Our DFT code, r²SCAN single point with band energies, 3 runs (28 atoms, 16 k-points): from 14 s (bands at 34 k-points) to 20 s (bands at 50 k-points) on 16 vCPUs (AMD EPYC), summing to 51 s.", "Our DFT code, HSE06 single point with band energies (28 atoms, 20 k-points, bands at 3 k-points): 3.9 min on 32 vCPUs (AMD EPYC).", "Our DFT code, r²SCAN single point with band energies (28 atoms, 30 k-points, bands at 4 k-points): 8 s on 16 vCPUs (AMD EPYC).", "Our DFT code, r²SCAN DFPT Γ-point phonons, permittivity and Born charges with their ground state (28 atoms, 24 k-points, further k-points of its own for the field's response): 1.9 min on 16 vCPUs (AMD EPYC).", "pydefect, finite-size charge corrections, 16 runs: 2 to 3 s each on 4 vCPUs, summing to 34 s.", "Its runs, timed or not, include those on the perfect crystal, and the semilocal search for the defect's structures."]}}